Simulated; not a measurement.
{"formula": "Rb2Mg(SeO3)2", "space_group": "R-3m", "property": "refractive index and optical absorption", "method": {"name": "r²SCAN by independent particles, moved to HSE06's gap, without excitons, local fields, phonons or spin–orbit coupling", "program": "dft", "known_error": "In our tests on 54 crystals with direct gaps over 1.2 eV, it missed the refractive index measured below the gap by 3% on average, while Abbe numbers were about a quarter too high, and absorption near the edge was often only half the measured."}, "notes": ["Local fields, which are strong in a molecule or a molecular ion, would lower the index most along its bonds, and can halve the birefringence.", "The onsets share the error of HSE06's gap. In our tests on 19 crystals other than halides to which it gave over 6 eV, HSE06 missed the measured gap, mostly an edge of absorption, by 0.65 eV on average, and was usually too narrow.", "Coordinates of k are in the reciprocal axes of the conventional cell.", "The remaining notes are on the crystal's structure and ground state.", "The gap in r²SCAN is typically 20 to 30% too narrow, by our tests."], "values": {"refractive_index_at_long_wavelengths": 1.75, "electronic_permittivity": 3.07, "refractive_index_at_589_nm": 1.78, "refractive_index_at_589_nm_by_polarisation": {"across c": 1.82, "along c": 1.67}, "birefringence_at_long_wavelengths": 0.141, "birefringence_at_589_nm": 0.152, "abbe_number": 44, "onset_of_direct_absorption_at_1_per_μm_eV": 6.15, "onset_above_band_gap_eV": 0.04, "onset_of_direct_absorption_at_10_per_μm_eV": 6.17, "direct_absorption_at_589_nm_per_μm": 0, "efficiency_of_an_ideal_solar_cell_0.5_μm_thick_by_direct_absorption_percent": 0.0}, "structure": {"cell": {"a": 5.579, "c": 19.434}, "sites": [["Rb", "6c", 0, 0, 0.1952], ["Mg", "3a", 0, 0, 0], ["Se", "6c", 0, 0, 0.3659], ["O", "18h", 0.16, 0.84, 0.5976]], "relaxed_in": "r²SCAN", "starting_structure": "a calculated one, made by putting other elements into a structure from the Materials Project or the Crystallography Open Database and relaxing it with the learned potential PET-OMat"}, "ground_state": {"method": "r²SCAN", "program": "dft", "energy_above_hull_meV_per_atom": 0, "magnetic_order": "none"}, "notes_on_the_results": {"notes": ["Every transition is moved up by 0.96 eV, which makes the least direct gap 6.15 eV, as in HSE06. The band gap in HSE06 is 6.11 eV, and without phonons nothing is absorbed between the two.", "The transition across r²SCAN's least direct gap, at a point near k = (0.34, 0.34, 0), is weak: its Kane energy 2|p|²/m is 0.72 eV, as a mean over polarisations (1.0 across c and 0.07 along c). The first transition at that point whose mean Kane energy is 1 eV or more lies 1.23 eV higher. But absorption is strong just above that gap, so the transition across the least direct gap doesn't describe the edge.", "Some polarisation reaches 1 per μm at 6.15 eV, and at 6.24 eV all of them do, a spread of 0.09 eV. By axis, it is first reached at 6.15 eV across c and 6.24 eV along c.", "Up to 13 eV, the mean ε₂, smoothed by 0.1 eV, has 7 peaks, of which the lowest in energy and the most prominent are 3.3 at 6.8 eV, 3.8 at 8.8 eV, 2.7 at 10.4 eV and 3.6 at 10.9 eV."]}, "run_times": {"this_property": ["HSE06 single point with band energies (11 atoms, 36 k-points, bands at 4 k-points): 13 s on 16 vCPUs (AMD EPYC).", "r²SCAN single point with independent-particle optics (11 atoms, 108 k-points, 85 bands, k·p interpolation between the k-points): 24 s on 4 vCPUs (Intel Xeon).", "r²SCAN single point with independent-particle optics (11 atoms, 108 k-points, 1 k-point for the optics, 23 empty bands): 10 s on 4 vCPUs (AMD EPYC).", "Together these used 5.7 vCPU-minutes."]}}